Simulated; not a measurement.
{"material": "amorphous Hf₅₂Sc₄₈ oxynitride with 29% N", "nominal_atomic_percent": {"Hf": 20.5, "N": 17.57, "O": 43.02, "Sc": 18.92}, "how_its_cells_were_made": "The learned potential PET-MAD-S 1.6 cooled 6 melts of about 99 atoms (starting temperature 4400 to 4500 K) at 96 to 890 K/ps, with its pressure corrected to DFT's, to 45% of their starting temperature, and then to 300 K in a few ps. VASP, in r²SCAN+rVV10 without spin, then relaxed each glass's atoms and volume at 0 K. Springs kept the hot anions from pairing. So fast a quench leaves more disorder than a real glass has, and the composition may really crystallise or unmix.", "cell": "Number 4 of 6. One cell's values scatter about the glass's.", "atoms_in_the_cell": {"Hf": 20, "N": 17, "O": 43, "Sc": 19}, "structure": {"method": "A learned potential's quench, last relaxed in r²SCAN+rVV10 by our DFT code.", "cubic_cell_side_angstrom": 10.861, "positions_angstrom": {"Hf": [[9.0, 2.9, 4.67], [9.88, 10.73, 5.49], [7.01, 0.28, 0.04], [3.19, 4.79, 5.33], [6.36, 10.49, 5.38], [4.51, 1.96, 6.17], [9.27, 6.14, 2.19], [4.28, 0.15, 2.64], [4.4, 8.33, 0.42], [2.0, 1.71, 1.02], [4.18, 0.35, 8.69], [10.42, 8.01, 8.0], [2.56, 9.51, 5.66], [6.67, 8.42, 8.85], [10.07, 1.22, 1.97], [7.75, 0.67, 7.83], [3.31, 7.05, 2.97], [1.81, 9.85, 10.58], [10.85, 4.08, 6.88], [0.48, 6.99, 5.42]], "N": [[2.78, 5.08, 3.08], [2.28, 8.2, 1.32], [9.82, 8.84, 6.3], [7.35, 1.87, 9.46], [8.13, 0.85, 5.78], [0.61, 10.67, 1.13], [5.78, 0.46, 7.22], [4.28, 2.37, 8.43], [5.26, 1.04, 4.36], [1.08, 5.05, 5.33], [0.9, 2.32, 2.72], [4.92, 9.02, 2.31], [10.78, 2.28, 5.71], [1.62, 8.1, 6.96], [8.97, 0.58, 0.39], [10.16, 7.94, 1.55], [1.68, 5.89, 9.65]], "O": [[0.02, 2.42, 0.31], [9.77, 6.98, 4.15], [8.01, 9.99, 9.06], [7.33, 6.67, 2.38], [1.72, 8.08, 4.17], [4.43, 6.44, 1.39], [3.35, 0.03, 0.7], [3.22, 8.74, 9.61], [3.63, 2.18, 2.13], [9.9, 4.0, 9.04], [0.99, 10.81, 5.95], [0.23, 8.72, 9.82], [8.44, 1.9, 2.95], [6.01, 7.34, 10.46], [4.03, 6.62, 4.85], [4.55, 9.28, 5.44], [7.57, 9.27, 4.17], [4.83, 4.5, 10.36], [6.92, 4.76, 8.25], [8.89, 4.12, 6.34], [8.32, 5.37, 0.28], [2.43, 3.43, 0.05], [5.85, 4.02, 1.94], [6.89, 6.41, 5.54], [4.94, 7.57, 8.01], [3.23, 5.34, 7.33], [10.37, 10.69, 3.58], [9.62, 4.42, 3.38], [10.36, 6.19, 7.22], [9.98, 0.95, 8.17], [4.98, 3.88, 5.99], [2.05, 0.56, 9.33], [6.93, 8.77, 6.74], [5.49, 9.97, 9.85], [3.15, 0.29, 6.93], [6.02, 0.87, 1.64], [7.55, 9.26, 0.69], [2.55, 10.62, 3.77], [8.56, 7.45, 8.88], [7.08, 3.42, 4.59], [0.22, 5.31, 1.3], [1.35, 3.18, 8.17], [2.8, 2.68, 5.35]], "Sc": [[3.9, 4.17, 1.45], [1.48, 1.47, 4.46], [8.28, 7.81, 5.33], [5.32, 7.53, 6.12], [5.93, 3.34, 9.22], [9.47, 2.01, 9.8], [0.59, 4.26, 10.4], [1.11, 1.25, 7.6], [3.08, 4.11, 8.96], [6.93, 8.61, 2.41], [9.51, 9.43, 0.18], [6.91, 4.6, 6.17], [0.89, 7.03, 0.37], [8.53, 5.44, 9.14], [6.42, 2.43, 2.99], [0.73, 9.19, 2.6], [2.86, 7.11, 8.32], [6.34, 5.67, 0.83], [0.8, 4.34, 3.14]]}}, "density": {"method": "The volume that VASP's r²SCAN+rVV10 gave after the learned potential's quench.", "known_error": "It was 4% from the measured density (root mean square) in 45 oxide glasses and dense films.", "g_per_cm3": 6.93}, "thermal_conductivity": {"method": "Calculated by the harmonic theory of Allen and Feldman, in r²SCAN+rVV10 without spin, by our plane-wave PAW DFT code. That relaxed the cell's atoms again at its volume, to 0.003 eV/Å, and found its force constants by perturbation theory, at 500 eV and Γ. They were interpolated to 4×4×4 wavevectors, with the long-ranged forces of the Born charges. A mode's diffusivity sums its couplings to the others by the heat flux, and we gave that sum's delta function a Gaussian's standard deviation of 1.1 meV, which is four spacings of the lower half of the modes. The modes have Bose–Einstein statistics, and the structure is frozen at every temperature. Anharmonicity, the long free paths of sound waves, any electrons' heat and a film's interfaces are left out.", "known_error": "It usually reads low, and it failed its check on films. For about 55 bulk oxide glasses at room temperature, it gave a median 0.8 of the measured value, and 0.65 to 1.1 for eight in ten. About a quarter of those were measured as diffusivities, which we multiplied by our own heat capacities. For 19 oxide and nitride films the median was 0.8 too, but that range was 0.5 to 1.6, and it predicted the changes between one laboratory's films no better than assuming none. In–Zn and In–Ga–Zn oxides read 0.45 to 0.75, and no oxide of Hf or Zr could be checked. Other temperatures are nearly unchecked, and the cold values can be much lower still, as Si₃N₄'s was at 100 K.", "at_300_k_w_per_m_k": 0.853, "along_x_y_and_z_at_300_k_w_per_m_k": [0.919, 0.813, 0.825], "by_temperature_w_per_m_k": {"100 K": 0.413, "150 K": 0.579, "200 K": 0.702, "250 K": 0.79, "300 K": 0.853, "400 K": 0.93, "500 K": 0.973, "600 K": 0.999}}, "dielectric_response": {"method": "Perturbation theory in r²SCAN+rVV10 by our DFT code, on a shifted 2×2×2 mesh, with the ions' part from the harmonic modes at Γ. One soft mode can dominate that part in a cell.", "known_error": "These weren't themselves checked against measurements. In 356 oxide cells both constants were a median 2% above those of a method in VASP, whose static constant erred by about 25% against measured oxides. That one was 1.6 to 1.8 times too high for five of nine films with much La or Zr, and only 0.4 to 0.6 of the four highest measured constants, those of Nb₂O₅, SrTa₂O₆, LaLuO₃ and a bismuth borate.", "electronic_dielectric_constant": 5.11, "static_dielectric_constant": 22.7, "mean_born_charges_e": {"Hf": 4.86, "N": -3.21, "O": -2.63, "Sc": 3.71}}, "notes_on_the_results": {"remarks": ["2 of the 6 melts showed Bragg peaks at first, and ended amorphous only when cooled again, faster."]}, "run_times": ["r²SCAN+rVV10 relaxation, perturbation theory with a field and Allen–Feldman sums in our DFT code (99 atoms): 727 s on 16 vCPUs (AMD EPYC)."]}